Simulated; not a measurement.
{"formula": "LiGa(CO3)2", "space_group": "R-3", "property": "effective masses", "method": {"name": "r²SCAN without spin–orbit coupling or phonons, as the bare bands' conductivity masses, averaged over each edge's carriers at 300 K", "program": "The DFT code and BoltzTraP2 26.3.1", "known_error": "We have no test on bands as narrow as its holes', whose masses depend strongly on the functional, and whose real carriers often hop as small polarons, while in our tests the electrons' masses of 12 semiconductors were 8% off HSE06's."}, "notes": ["A carrier's mass is the harmonic mean over directions.", "The distance to the next band is the least at one k-point, among the states within 0.1 eV of the edge.", "Coordinates of k are in the reciprocal axes of the conventional cell.", "The remaining notes are on the crystal's structure and ground state.", "The gap in r²SCAN is typically 20 to 30% too narrow, by our tests."], "values": {"electron_mass_mₑ": 0.86, "electron_masses_by_direction_mₑ": {"in the ab plane": 0.72, "along c": 1.4}, "electron_density_of_states_mass_mₑ": 0.88, "effective_density_of_conduction_states_at_300_K_per_cm3": 2.1e+19, "conduction_bottom_at": "zone-boundary point k = (0, 0, 1.5)", "distance_to_the_next_conduction_band_eV": 1.54, "hole_mass_mₑ": 3.4, "hole_masses_by_direction_mₑ": {"in the ab plane": 2.4, "along c": 23}, "hole_density_of_states_mass_mₑ": 19, "effective_density_of_valence_states_at_300_K_per_cm3": 2.1e+21, "valence_top_at": "near k = (0.2, 0.4, 1)", "distance_to_the_next_valence_band_eV": 0.01}, "structure": {"cell": {"a": 4.577, "c": 14.829}, "sites": [["Li", "3a", 0, 0, 0], ["Ga", "3b", 0, 0, 0.5], ["C", "6c", 0, 0, 0.2435], ["O", "18f", 0.0166, 0.2884, 0.2445]], "relaxed_in": "r²SCAN", "starting_structure": "a calculated one, made by putting other elements into a structure from the Materials Project or the Crystallography Open Database and relaxing it with the learned potential PET-OMat"}, "ground_state": {"method": "r²SCAN", "program": "dft", "energy_above_hull_meV_per_atom": 0, "magnetic_order": "none"}, "run_times": {"this_property": ["r²SCAN single point with band energies, 2 runs (10 atoms, 100 k-points): 5 s (bands at 1 k-point) and 14 s (bands at 114 k-points) on 4 vCPUs (Intel Xeon).", "r²SCAN single point with band energies, 4 runs (10 atoms, 100 k-points): from 4 s (bands at 320 k-points) to 9 s (bands at 265 k-points) on 16 vCPUs, summing to 26 s.", "BoltzTraP2, band interpolation and Boltzmann transport (10 atoms, 3 bands, 636 irreducible k-points): 10 s on 4 vCPUs (AMD EPYC).", "Together these used 8.9 vCPU-minutes."]}}